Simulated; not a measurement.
{"formula": "NiCoPuO6", "space_group": "P-31c", "property": "relaxed structure and formation energy", "method": {"name": "r²SCAN+U (U = 2.4 eV on Ni and 2.3 eV on Co)", "program": "dft", "known_error": "On oxides and halides with a U in our tests, it missed measured formation enthalpies by 0.03 eV per atom and volumes by 1% on average."}, "notes": ["A learned potential took the relaxation's first steps, and DFT finished it. No distortion of lower symmetry was looked for, except any that an order of spins or orbitals brings, so the crystal may be unstable against one.", "The values with spin–orbit coupling rest on a further run, with no atom moved and the spins started along c. All the others leave it out. With Pa to Cm we haven't tested the coupling's effect on the formation energy against measurement, and it can differ much between functionals and between programs.", "The hull is built from a list of measured and predicted phases of these elements, in the same method. Most of those were relaxed by a learned potential and then loosely by DFT, which in a few left the potential's cell as it was.", "The energies of the metals with a U, and of O₂, F₂ and Cl₂, each have a shift that is fitted to measured formation enthalpies.", "The density takes Pu's mass number as 244.", "Our list of phases has no other structure of this formula, so none was compared.", "A partly filled 5f shell has several states in r²SCAN, and a calculation can end in one that is up to 0.1 eV per atom above the lowest, with another gap and another ranking of the magnetic orders.", "The moments on plutonium are the spins alone, without the orbital moment, which opposes the spin and is usually as large or larger. The real moments on plutonium, and their order, may be quite different, or they may vanish.", "Plutonium has no stable isotope, so this crystal is radioactive.", "With spin–orbit coupling a gap in r²SCAN+U is usually too narrow, so it needn't be nearer the real one than the gap without.", "r²SCAN+U can choose the wrong magnetic order, or give one to a crystal that really has none."], "values": {"formation_energy_eV_per_atom": -1.765, "energy_above_hull_meV_per_atom": 78, "band_gap_eV": 1.11, "gap_is_direct": true, "least_direct_gap_eV": 1.11, "density_g_per_cm3": 7.89, "volume_Å3_per_atom": 10.71, "magnetic_order": "ferromagnetic", "kind_of_order_is_decided_in_this_method": true, "net_moment_μB_per_formula_unit": 3.0, "formation_energy_with_spin_orbit_eV_per_atom": -1.835, "band_gap_with_spin_orbit_eV": 0.87, "dimensions_of_bonding": 3, "is_polar": false, "nearest_neighbours_Å": {"Co–O": 1.91, "Pu–O": 2.0, "Ni–O": 2.07}, "neighbours": {"Ni": "6 O at 2.07 Å [NiO₆ octahedron]", "Co": "6 O at 1.91 Å [CoO₆ octahedron]", "Pu": "6 O at 2.00 Å [PuO₆ octahedron, angles 82 to 95°]", "O": "1 Co at 1.91 Å, 1 Pu at 2.00 Å and 1 Ni at 2.07 Å"}, "shortest_distances_of_other_pairs_Å": {"Co–Pu": 2.88, "Ni–Co": 3.65, "Ni–Pu": 3.65}, "lowest_mixture_of_other_formulas": [{"formula": "PuO2", "space_group": "Fm-3m", "share_of_atoms": 0.333, "formation_energy_eV_per_atom": -3.679, "structure_is_from": "the Materials Project"}, {"formula": "Co3O4", "space_group": "Fd-3m", "share_of_atoms": 0.259, "formation_energy_eV_per_atom": -1.309, "structure_is_from": "the Materials Project"}, {"formula": "Ni7O8", "space_group": "Fm-3m", "share_of_atoms": 0.238, "formation_energy_eV_per_atom": -1.166, "structure_is_from": "our own calculations"}, {"formula": "O2", "share_of_atoms": 0.169}], "energy_above_that_mixture_meV_per_atom": 78}, "structure": {"cell": {"a": 4.993, "c": 8.926}, "sites": [["Ni", "2b", 0, 0, 0], ["Co", "2c", "1/3", "2/3", 0.25], ["Pu", "2d", "2/3", "1/3", 0.25], ["O", "12i", 0.0152, 0.3501, 0.1311]], "relaxed_in": "r²SCAN+U (U = 2.4 eV on Ni and 2.3 eV on Co)", "before_relaxation": {"source": "a calculated one from the Alexandria database", "space_group": "P-31c", "cell": {"a": 5.028, "c": 9.1}, "sites": [["Ni", "2b", 0, 0, 0], ["Co", "2c", "1/3", "2/3", 0.25], ["Pu", "2d", "2/3", "1/3", 0.25], ["O", "12i", 0.0151, 0.3508, 0.1316]]}}, "notes_on_the_results": {"notes": ["Through its 6 O, Ni shares corners with 6 Co and 6 Pu. Through its 6 O, Co shares edges with 3 Pu, and corners with 6 Ni. Through its 6 O, Pu shares edges with 3 Co, and corners with 6 Ni.", "The formation energy is relative to Ni's fitted energy, Co's fitted energy, distorted δ-Pu (not its usual form, antiferromagnetic in r²SCAN, unlike the real metal) and O₂'s fitted energy.", "Occupations of the d shells' natural orbitals, out of 1 for each spin, with U = 2.3 eV on Co and 2.4 eV on Ni: Ni, majority 1.00, 0.99 × 2, 0.98 × 2 and minority 0.99 × 3, 0.14 × 2; Co, majority 0.98 × 2, 0.97, 0.37 × 2 and minority 0.98 × 2, 0.97, 0.34 × 2.", "The band gap is direct, at Γ. Both edges of the gap belong to the majority spin. r²SCAN puts the filled 5f levels of plutonium too high and the empty ones too low, so the real gap may be much wider than r²SCAN's, as it was by 1.5 to 2 eV in our tests of three dioxides."]}, "run_times": {"relaxation_and_ground_state": ["The learned potential PET-OMat, first guess at the structure, which DFT may not use (18 atoms): 7 s on 4 vCPUs (AMD EPYC).", "r²SCAN+U single point, 21 runs (18 atoms): from 10 s (48 k-points, light settings) to 13 min (75 k-points, spin-polarised) on 4 vCPUs, summing to 59 min.", "r²SCAN+U single point, 21 runs (spin-polarised): from 12 s (18 atoms, 48 k-points, light settings) to 3.5 min (18 atoms, 144 k-points, light settings) on 16 vCPUs, summing to 24 min.", "r²SCAN+U search for the lowest filling of the orbitals, 2 runs (18 atoms, 18 k-points, spin-polarised, light settings): 6.3 to 13 min each on 4 vCPUs (Intel Xeon).", "r²SCAN+U relaxation, 5 runs (18 atoms, spin-polarised): from 47 s (75 k-points, 5 steps) to 16 min (196 k-points, 13 steps) on 16 vCPUs, summing to 25 min.", "r²SCAN+U single point with band energies, 2 runs (18 atoms, 320 k-points, spin-polarised): 26 s (bands at 55 k-points) and 50 s (bands at 4 k-points) on 16 vCPUs.", "r²SCAN+U single point with band energies (18 atoms, 48 k-points, bands at 14 k-points, spin-polarised): 53 s on 4 vCPUs (Intel Xeon).", "r²SCAN+U+SOC single point with band energies, 2 runs (18 atoms, 48 k-points): 94 s (bands at 14 k-points) and 2.9 min (with a search for the band edges over many further k-points) on 16 vCPUs (Intel Xeon).", "Together these used 20 vCPU-hours."]}}